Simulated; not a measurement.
{"formula": "TlH2AsO4", "space_group": "Fdd2", "property": "electric field gradients and quadrupole couplings", "method": {"name": "r²SCAN", "program": "dft", "known_error": "In our tests on 74 crystals, 83 quadrupole couplings of various elements lay typically 10% from the measured ones, and within 25% four times in five, though small ones can be far off."}, "notes": ["The gradients are for atoms at rest. Vzz is the tensor's principal value of largest size. A coupling is the size of eQVzz/h, for the isotope's tabulated quadrupole moment Q (Stone, IAEA, INDC(NDS)-0833, 2021). A site's number counts its element's sites in the structure's order.", "Spin–orbit coupling is left out, which can move the gradients at and beside Tl. In our tests it moved some heavy elements' by next to nothing, and Bi's in Bi₂Se₃ by over half.", "We haven't compared a gradient at Tl with measurement, so the known error doesn't cover it.", "Our tests had no ²H. Where water or a CH₃, NH₃ or NH₄ group turns, a measured coupling is an average, and can be far smaller.", "The remaining notes are on the crystal's structure and ground state.", "The gap in r²SCAN is typically 20 to 30% too narrow, by our tests.", "With spin–orbit coupling a gap in r²SCAN is usually too narrow, so it needn't be nearer the real one than the gap without."], "caution": "Some of these results are doubtful; see the notes after them.", "structure": {"cell": {"a": 10.875, "b": 11.177, "c": 7.481}, "sites": [["Tl", "8a", 0, 0, 0], ["H", "16b", 0.0644, 0.2176, 0.6454], ["As", "8a", 0, 0, 0.5325], ["O", "16b", 0.0349, 0.3786, 0.1513], ["O", "16b", 0.1216, 0.0349, 0.3924]], "relaxed_in": "r²SCAN", "starting_structure": "a guess, made by putting other elements into another crystal's structure, and relaxing or resizing it with learned potentials"}, "values": {"sites": {"Tl": {"Vzz_1e21_V_per_m2": 5.39, "asymmetry": 0.38}, "H": {"Vzz_1e21_V_per_m2": 2.05, "asymmetry": 0.15, "isotope": "2H", "quadrupole_coupling_size_MHz": 0.142, "highest_NQR_line_MHz": 0.112}, "As": {"Vzz_1e21_V_per_m2": -8.34, "asymmetry": 0.53, "Vzz_axis": "at 32° to its shortest bond (to O)", "isotope": "75As", "quadrupole_coupling_size_MHz": 62.7, "highest_NQR_line_MHz": 32.8}, "O1": {"Vzz_1e21_V_per_m2": 13.3, "asymmetry": 0.16, "isotope": "17O", "quadrupole_coupling_size_MHz": 8.2, "highest_NQR_line_MHz": 2.45}, "O2": {"Vzz_1e21_V_per_m2": 12.0, "asymmetry": 0.93, "isotope": "17O", "quadrupole_coupling_size_MHz": 7.42, "highest_NQR_line_MHz": 1.99}}}, "ground_state": {"method": "r²SCAN", "program": "dft", "energy_above_hull_meV_per_atom": 0, "magnetic_order": "none"}, "notes_on_the_results": {"notes": ["By Löwdin's projections, As's p orbital along the axis of Vzz holds 0.64 electrons, and the two across it 0.67 each on average. These counts move charge from anions to cations, so they compare only between sites with like neighbours, and to about 0.03 electron. In our tests an imbalance of under 0.2 electron followed the gradient poorly.", "Where the asymmetry is near 1, Vzz's sign and axis say little."]}, "run_times": {"this_property": ["r²SCAN single point with electric field gradients (16 atoms, 192 k-points): 34 s on 4 vCPUs (Intel Xeon).", "r²SCAN single point (16 atoms, 192 k-points): 49 s on 4 vCPUs (Intel Xeon).", "Together these used 5.5 vCPU-minutes."]}}